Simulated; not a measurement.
{"film": "TiSi2", "face": "C54-TiSi₂(131)", "precursor": "Ti(CH3)Cl3", "co_reactants": ["SiCl4", "H2"], "about": "A calculated cycle of thermal atomic layer deposition (ALD), in growth on one face of the film itself, so it says nothing of nucleation on another material. Its values are calculated, and use a measurement only where they say so. The precursor and the process may never have been tried, and volatility wasn't calculated. * marks an adsorbed species, (g) a gas and (s) a solid. Formulas show which atoms are joined, and no multiple bonds.", "caveat": "In rev-vdW-DF2's tests of this slab with Cl, CO and an adatom, a finer k-mesh than the energies' moved an energy of adsorption by up to 0.01 eV (0.8%), a wider cell (where the site was the same) by 0.008 eV (0.5%), and more held layers by 0.01 eV (0.7%), where the percentages are of those energies' mean size. By rev-vdW-DF2's static energies this ending would take up more Si even at the film's Si-poor limit, so a lone fragment here binds to a face that would probably be partly covered. The film is taken to be this form of the crystal, though it may grow in another, or be amorphous.", "series": ["Thermal ALD on C54-TiSi₂(131) with SiCl4 and then H2, in which the metal's precursor changes", "Thermal ALD on C54-TiSi₂(131) from Ti(CH3)Cl3, in which the co-reactant changes", "Thermal ALD from Ti(CH3)Cl3 and SiCl4 and then H2, in which the film or its face changes"], "conditions": "Ti(CH3)Cl3 at 10 Pa for 2 s, then SiCl4 at 100 Pa for 10 s, then H2 at 100 Pa for 10 s, each followed by 5 s in vacuum.", "method": {"slab": "The slab was cut from the crystal at rev-vdW-DF2's lattice (a = 4.805, b = 8.267, c = 8.541 Å), and is 7.5 Å thick, with its lowest 50% of atoms held and Si and Ti outermost. In rev-vdW-DF2 its surface energy is 10% above that of the lowest face that was tried, (111), at chemical potentials midway between those of the film's equilibria with its two neighbouring solids.", "dft": "Plane-wave PAW DFT in our DFT code. Each adsorbed fragment and each step was calculated alone on a slab about 11 to 14 Å wide. Learned potentials proposed poses and paths, and rev-vdW-DF2 gave the structures and the adsorbates' harmonic vibrations. r²SCAN+rVV10, optB88-vdW and RPBE are single points on those. optB88-vdW is close kin to rev-vdW-DF2, so their agreement shows little. RPBE has no dispersion, and can leave a molecule unbound on those structures, which acts as a false barrier to its landing, so its kinetics means little for bulky precursors.", "network": "The steps were listed by rule: the loss of each ligand, the scissions of small fragments, chosen transfers of H and of ligands, and the ways to volatile products. A step outside that list may be faster. A metal complex or silane that any of our cycles doses is taken only in the pose in which it lands, even where a step makes it on the face. Some have a form that is lower by 0.2 to about 2 eV, so such a step can be far too slow. No step here joins C* to C2*, which can matter. ", "rates": "Harmonic transition-state theory, on the adsorbates' own modes less a saddle's lowest, with those under 50 cm⁻¹ raised to that, and ideal gases with their full entropy. There's no tunnelling, and equivalent paths count once. Diffusion and a molecule's landing in its adsorbed state are assumed to have no barrier. An atom joins or leaves a solid, with no barrier, as a bare adatom. On a flat face a lone one usually lies well above the solid, so the last ligand may leave more easily at a real step or island. A metal atom can also do so with one of the face's O, as at a kink, and in a further run with one halogen. Either can give etching, which may or may not be real. Where DFT's layers of a compound film's own elements, or of Al or Zn, gather into islands, atoms also pass straight between those and the solids, which can speed etching as well as growth, though a step's values are a lone adatom's. Other atoms first have to leave theirs.", "simulation": "Our own mean-field rate equations, with 15 sites a nm² and nothing fitted to measurements, ran from the clean face for up to 100 cycles. Residues can go on building up for thousands, so even a growth that isn't marked as still changing may later fall, or stop. By-products never return, one with a metal, Si or B but no C or H leaves no faster than its vapour pressure in that functional allows (where it isn't also a reactant, and the calculated solids and 100 Pa of O2 can make it up; RPBE's is often many powers of ten above the others', and can give false etching), and the face keeps its structure. In a cycle, residues stay on top and block the face, and a solid that their chemical potentials favour is only noted. The precursor was also run by itself, on the steps that all its cycles on this face share, and once more with its metal's carbides, nitrides, oxides and phosphides free to grow and one atomic layer of the film within reach. Any carbon of its own can also become graphite, with no barrier, in a third such run, and in no other. In those three its own O, and its N except on a nitride, are crowded as its other fragments are. No other solid has a surface of its own, so the model can miss the growth of an oxide that ends a real window. The cycles ended sooner only where they repeated exactly, or were very slow to integrate. Any others are marked as still changing if their deposit varied by over 5% plus 0.005 atoms a nm² in the last 30, unless they swing. A swing's mean can depend on the time steps. The metal and each calculated compound of the film's two elements can grow, with no barrier to nucleation or to mixing, though a bare metal atom reaches a compound only through its pure solid, and one atomic layer of the earlier film can react in each cycle, or in the whole of a reactant's run by itself. Many windows rest on that depth. Si or B that nothing takes up stays adsorbed, so its dose limits itself by assumption. Bare foreign adatoms that are under 1e-20 a site name no solid, unless the face also holds islands of them, or bare carbon chains.", "crowding": "A fragment's binding weakens as in DFT's layers of it, or of one with the same two or more atoms other than H, and steeply beyond the densest, which a small cell can make too sharp for a large ligand. Any other, and NH3, is raised by the layer's spreading pressure times its van der Waals footprint, and if it's volatile by at most its binding. Any attraction in DFT's layers is left out, unless single atoms gather into islands. A gas with a calculated vapour pressure counts as volatile above 1e-4 Pa, a sharp switch that can itself start or stop the growth. Only this cycle's own layers lend their curves, so another cycle on this face may crowd the same fragment differently. A molecule that may lie on top of the layer takes almost no room, so one that evaporates slowly can pile up past a layer. A metal complex's saddle is raised as its reactants are, and any other by the mean of its two sides. There are no hydrogen bonds between unlike species, so NH3 and H2O are hindered too much. In 5678 of our rev-vdW-DF2 calculations of a fragment or a saddle in a layer of another, made after this rule was chosen, the mean rise was 0.52 eV, and 0.80 eV by this rule, whose mean error was 0.50 eV (77% of the rises' mean size). 40% of those layers were of O, CO, Cl or F, and 75% on pure metals. A full layer can jam, since a step's products need their whole size in it, which can give a false lack of growth. Growth can be very sensitive to those sizes: making one residue 7% smaller cut one cycle's a hundredfold, and giving fragments that differ only in H their own sizes, in place of one, moved some onsets by over 200 K, in several functionals alike. The model also assumes that H crowds only H, that bare metal atoms crowd only each other, that a co-reactant's own O, N, halogen, Si, B, Al or Zn species crowd only each other (but for O beside a halide or oxide precursor), and that all the rest crowd each other. In DFT's layers those groups do crowd each other. The assumption stands in for a real layer's defects and for reactions on top of it, so the groups' amounts can add up to more than a real face holds. One further run has a single group."}, "checks_against_measurements": ["This model missed our pass mark against published processes (70% of each outcome right, and temperatures within 50 K, better than guessing their median and 75% in order). So did an earlier version, whose cases guided its changes. It ran at its own doses, on flat faces, and is fitted to no case, but wasn't built blind to any. Growth counted, self-limited or not, at any temperature that the paper tried, unless one foreign solid stayed favoured. The figures are rev-vdW-DF2's. Its new cases are too few for a pass. Of 6 processes that grew the metal, it grew it in 3, but all of those are just old cases with one more dose. In 6 that grew an oxide or a nitride, it grew no metal, but nothing else either. For 7 precursors, its temperatures of decomposition were a mean 219 K from the published ones (42% of the absolute temperature; +162 K with its sign), or 120 K (23%; +40 K) if their carbon can become graphite, against 85 K for guessing their median. Many of the published ones are only upper bounds, and one is disputed. On the old cases, which are no test of the changes, it grew the metal in 19 of the 24 that did (RPBE in 4, and rev-vdW-DF2 in 2 if every adsorbate crowds every other), and wrongly in 3 of the 11 that didn't. It was off by 78 K (16%; +58 K) in 18 lowest reported temperatures of growth, against 47 K for guessing, and by 267 K (50%; +255 K) in 8 of decomposition, or 126 K (24%; +37 K) with graphite, against 86 K. Temperatures outside 50 to 650 °C count as those ends, and without graphite 9 of the 15 precursors didn't decompose below 650 °C. Most of the processes that grew the metal burn the ligands of Ru, Rh or Ir, and none confirms the model's growth from a chloride, or of a silicide or an aluminide.", "The model also missed our pass mark on published processes for Co, Cu, Ni, Pt, W and four nitrides, with no silicide or aluminide among them. They were listed beforehand, but the model was then changed after runs on closely related cycles, and a few weren't calculated. In rev-vdW-DF2 it grew the metal in 13 of 15 that did (7 if every adsorbate crowds every other, and 4 in RPBE), though two of those were only a Cu precursor's own decomposition. The count stayed at 13 until more of nitrogen's steps were added, which made it 14, but that came after these results had been seen, so the gain is no test. It grew the metal in just 2 of 12 more that had been set aside as poorer tests. It grew a conducting nitride in 2 of 10 that did, and only from 450 °C. Of 28 that gave an oxide, another nitride or nothing, it wrongly grew the conductor in 11 (4 with that crowding), and nothing in 14. With O₂ or O₃ as the only co-reactant, all 12 processes of Co, Cu, Ni and W really gave oxides, but it gave the metal in 7. It was off by a mean 122 K (23% of the absolute temperature; +89 K with its sign) in 11 lowest reported temperatures of growth, most of all on the nitrides, against 79 K for guessing their median. In 11 temperatures of decomposition, many only bounds and none on Cu or Ni, it was off by 264 K (51%; +264 K), or 135 K (26%; +84 K) with graphite, against 66 K. Those figures count as 650 °C the 2 that didn't grow below that, and the 7 that didn't decompose (1 with graphite).", "Against the tabulated enthalpies of 26 whole reactions of 12 precursors (halides, carbonyls and RuO₄), for each molecule of precursor, the mean absolute error was 1.57 eV (47% of the mean size) in rev-vdW-DF2, 1.59 (47%) in r²SCAN+rVV10, 1.94 (57%) in optB88-vdW and 1.76 (52%) in RPBE. Every one was too far uphill in every method, so the methods' spread doesn't show this error. VASP repeated three of them in all but RPBE, and was a further 0.05 to 0.36 eV uphill (2% to 13% of the error). In rev-vdW-DF2, 93 differences between them of over 0.3 eV (5.1 on average) were 15% off, and 95% had the right sign. So rev-vdW-DF2 missed our pass mark (0.5 eV and 15%). For 3 that burn two precursors' ligands, the mean absolute error was 5.53 eV (8.9% of the mean size) in rev-vdW-DF2, 4.46 (7.1%) in r²SCAN+rVV10, 5.67 (9.1%) in optB88-vdW and 4.88 (7.8%) in RPBE. So rev-vdW-DF2 missed our pass mark (the same).", "Against 15 barriers of small molecules on Ru, Rh, Ir and NiAl, derived from measurements (three are those of functionals that match molecular beams, one of them RPBE), the mean absolute error was 0.41 eV (46% of the mean size) in rev-vdW-DF2, 0.50 (55%) in r²SCAN+rVV10, 0.35 (39%) in optB88-vdW and 0.16 (18%) in RPBE. On average rev-vdW-DF2 put the 7 from the gas 0.56 eV (77%) too low, the 5 splittings on the surface 0.29 eV (31%) too low and the 3 recombinations 0.28 eV (22%) too high. In rev-vdW-DF2, 29 differences between them of over 0.2 eV (0.87 on average) were 58% off, and 86% had the right sign. So rev-vdW-DF2 missed our pass mark (0.2 eV and 25%, with differences under 50% off and 85% right in sign). RPBE met it. Trends between faces are barely tested. No measured case had a halogen, a precursor or a large ligand, or was on Mo or a silicide.", "Against 9 binding energies of H, O and small molecules on Ru, Rh and Ir, derived from measurements, the mean absolute error was 0.33 eV (29% of the mean size) in rev-vdW-DF2, 0.49 (43%) in r²SCAN+rVV10, 0.33 (29%) in optB88-vdW and 0.29 (25%) in RPBE. In rev-vdW-DF2, all of them were too strong. RPBE's error is mostly that of NH₃ and two alkanes, which it binds too weakly or not at all. In rev-vdW-DF2, 7 differences between them of over 0.2 eV (0.61 on average) were 25% off, and 100% had the right sign. So rev-vdW-DF2 missed our pass mark (0.2 eV and 25%, with differences under 50% off and 85% right in sign). Trends between faces are barely tested. No measured case had a halogen, a precursor or a large ligand, or was on Mo or a compound."], "this_network": {"fragments": 54, "steps": {"with a saddle": 79, "with no saddle on their lowest proposed path": 3, "with an estimated top": 2, "dropped, since a fragment of theirs falls apart by itself": 2, "left out for want of a value": 1}, "layers": 12, "left_out": ["SiCl* + H* → HCl* + Si*"]}, "how_steps_are_given": "Each functional's list is the reaction energy and the barrier (electronic, in eV), and log10 of the rate constant per second at 200, 300 and 400 °C. All are for the bare face, and count from reactants that lie apart, so crowding changes them. A rate is the constant times each reactant's coverage, and a landing's is for one site at its dose's pressure. The bonds and the prefactor are rev-vdW-DF2's, and the prefactor goes with the electronic barrier at 300 °C. The lists of fastest steps rank only scissions, chosen transfers and desorption, and not additions or most other reverse steps, which may be faster.", "cycle": {"simulation": "rev-vdW-DF2's at 350 °C", "outcome": "self-limited growth, off the film's composition; a dose converts or removes nearly all of the main solid within reach, so the amounts may depend on that assumed depth", "its last cycle's balance for each Ti atom, to two figures, without traces but with side reactions, which an endless supply of gas can make huge": "13 Ti(CH3)Cl3(g) + 1.1 SiCl4(g) → 0.13 TiSi2(s) + 0.85 TiSi(s) + 5.3 TiCl4(g) + 7.1 TiCl3(g) + 0.33 C2H4(g) + 4.2 C2H2(g) + 6.2 H2(g) + 1.4 CH3(g) + 3 CH4(g) + 2.2 HCl(g)", "doubt": "For its gases to leave at 350 °C, the model's crowding has to weaken their binding: TiCl3's by at least 2.0 eV. On a real face they may stay, or react in another way.", "route": "One closed route along that cycle's net flows, for one unit of TiSi. Others run beside it, so its net reaction needn't be the balance. On balance this route takes up no H2.", "net": {"reaction": "8 Ti(CH3)Cl3(g) + SiCl4(g) → TiSi(s) + 7 TiCl4(g) + 4 C2H2(g) + 8 H2(g)", "electronic energy, and free energy at 200, 300 and 400 °C with each gas at 1 bar, in eV": {"rev-vdW-DF2": [9.27, 2.59, 1.5, 0.4], "r²SCAN+rVV10": [11.06, 4.38, 3.29, 2.19], "optB88-vdW": [9.33, 2.65, 1.56, 0.46], "RPBE": [9.31, 2.63, 1.54, 0.44]}, "agreement": "The functionals agree on the sign at 300 °C, where they differ by up to 1.79 eV, or 91% of its mean size.", "by_other_methods": {"about": "Enthalpy at 298 K, partly from measurement. The gases and the solid's free atoms are in each method, in Gaussians, with rev-vdW-DF2's vibrations. The atoms condense by their elements' measured enthalpies of sublimation (CRC Handbook, 2000), and a compound forms from its elements in rev-vdW-DF2. It has no spin–orbit coupling, whose lowering of a heavy atom would put deposition further downhill. No rate or simulation uses it. Against the tabulated enthalpies of 12 reductions of gaseous halides and oxides by H₂, the mean absolute error was 0.46 eV (20% of the mean size) in ωB97M-V, 0.55 (23%) in ωB97M(2) and 0.35 (15%) in CCSD(T). So ωB97M-V missed our pass mark (0.5 eV and 15%). On the 26 reactions by which the slabs' methods were checked, the mean absolute error was 0.72 eV (21% of the mean size) in ωB97M-V, 0.85 (25%) in ωB97M(2) and 0.32 (9.4%) in CCSD(T). On the 3 that burn ligands, the mean absolute error was 1.68 eV (2.7% of the mean size) in ωB97M-V, 1.68 (2.7%) in ωB97M(2) and 0.32 (2.1%) in CCSD(T) (on the 1 that gave a value). No scored case had Rh or Ir.", "enthalpy_at_25_°C_eV": {"CCSD(T)": 8.34, "ωB97M-V": 9.07, "ωB97M(2)": 8.1}}}, "doses": [{"dose": "Ti(CH3)Cl3", "sum": "8 Ti(CH3)Cl3(g) + 2 Cl* + 4/5 Si* → 1/5 Ti5Si4(s) + 6 TiCl4(g) + TiCl2* + 4 C2H2(g) + 8 H2(g)", "steps": [{"step": "Ti(CH3)Cl3(g) → Ti(CH3)Cl3*", "times": "8", "rev-vdW-DF2": [-3.15, 0.0, 3.8, 3.8, 3.7], "r²SCAN+rVV10": [-3.23, 0.0, 3.8, 3.8, 3.7], "optB88-vdW": [-3.13, 0.0, 3.8, 3.8, 3.7], "RPBE": [-1.48, 0.0, 3.8, 3.8, 3.7]}, {"step": "Ti(CH3)Cl3* → TiCl3* + CH3*", "times": "8", "note": "Its lowest proposed path had no saddle. Any further barrier is the height of a pose on that path over the lowest one.", "rev-vdW-DF2": [-0.87, 0.0, 13.0, 13.1, 13.1], "r²SCAN+rVV10": [-1.03, 0.0, 13.0, 13.1, 13.1], "optB88-vdW": [-0.91, 0.0, 13.0, 13.1, 13.1], "RPBE": [-1.11, 0.0, 13.0, 13.1, 13.1], "log10_prefactor": 13.1}, {"step": "TiCl3* → TiCl2* + Cl*", "times": "2", "rev-vdW-DF2": [-0.17, 0.72, 4.7, 6.1, 7.0], "r²SCAN+rVV10": [-0.11, 0.82, 3.7, 5.2, 6.3], "optB88-vdW": [-0.17, 0.77, 4.2, 5.6, 6.6], "RPBE": [-0.16, 0.88, 3.0, 4.7, 5.8], "bonds_at_the_saddle": "Ti–Cl 3.29 Å", "log10_prefactor": 12.4}, {"step": "TiCl2* + CH3* → Ti(CH3)Cl2*", "rev-vdW-DF2": [0.16, 0.45, 8.1, 8.9, 9.5], "r²SCAN+rVV10": [0.14, 0.46, 7.9, 8.7, 9.3], "optB88-vdW": [0.13, 0.46, 7.9, 8.8, 9.4], "RPBE": [0.07, 0.52, 7.3, 8.2, 8.9], "bonds_at_the_saddle": "Ti–C 2.82 Å", "log10_prefactor": 12.8}, {"step": "Ti(CH3)Cl2* → Ti(CH3)Cl* + Cl*", "rev-vdW-DF2": [-0.13, 0.77, 4.2, 5.6, 6.6], "r²SCAN+rVV10": [-0.07, 0.88, 2.9, 4.6, 5.7], "optB88-vdW": [-0.13, 0.83, 3.5, 5.0, 6.1], "RPBE": [-0.11, 0.93, 2.4, 4.1, 5.3], "bonds_at_the_saddle": "Ti–Cl 3.36 Å", "log10_prefactor": 12.3}, {"step": "Ti(CH3)Cl* → TiCl* + CH3*", "rev-vdW-DF2": [0.83, 1.29, -0.2, 2.2, 3.8], "r²SCAN+rVV10": [0.85, 1.15, 1.3, 3.4, 4.9], "optB88-vdW": [0.84, 1.18, 1.0, 3.1, 4.7], "RPBE": [0.83, 1.34, -0.8, 1.7, 3.5], "bonds_at_the_saddle": "Ti–C 3.85 Å", "log10_prefactor": 13.5}, {"step": "TiCl* → Ti* + Cl*", "rev-vdW-DF2": [0.63, 0.82, 3.6, 5.2, 6.2], "r²SCAN+rVV10": [0.68, 0.88, 3.0, 4.7, 5.8], "optB88-vdW": [0.6, 0.81, 3.7, 5.2, 6.3], "RPBE": [0.62, 0.87, 3.2, 4.8, 5.9], "bonds_at_the_saddle": "Ti–Cl 5.00 Å", "log10_prefactor": 12.4}, {"step": "TiCl3* + Cl* → TiCl4*, with no saddle by assumption", "times": "6", "note": "Many starts of TiCl4* fell apart as they relaxed on the learned potential PET-MAD, so the simulation lets it split and rejoin with no saddle, beside any path that has one. DFT didn't test that.", "reaction_energy_eV": {"rev-vdW-DF2": 1.0, "r²SCAN+rVV10": 1.05, "optB88-vdW": 1.11, "RPBE": 1.45}}, {"step": "TiCl4* → TiCl4(g)", "times": "6", "rev-vdW-DF2": [3.29, 3.29, -16.9, -11.0, -6.9], "r²SCAN+rVV10": [3.49, 3.49, -19.1, -12.8, -8.4], "optB88-vdW": [3.26, 3.26, -16.6, -10.7, -6.6], "RPBE": [1.53, 1.53, 1.8, 4.4, 6.3], "log10_prefactor": 17.9}, {"step": "CH3* → CH2* + H*", "times": "8", "rev-vdW-DF2": [0.02, 0.8, 5.5, 6.7, 7.6], "r²SCAN+rVV10": [0.04, 0.84, 5.0, 6.3, 7.3], "optB88-vdW": [0.06, 0.83, 5.1, 6.4, 7.4], "RPBE": [0.19, 0.89, 4.5, 5.9, 6.9], "bonds_at_the_saddle": "C–H 1.67 Å", "log10_prefactor": 13.7}, {"step": "CH2* → CH* + H*", "times": "8", "rev-vdW-DF2": [0.16, 0.8, 5.6, 7.0, 7.9], "r²SCAN+rVV10": [0.13, 0.88, 4.8, 6.2, 7.3], "optB88-vdW": [0.1, 0.83, 5.3, 6.7, 7.6], "RPBE": [0.25, 0.82, 5.4, 6.7, 7.7], "bonds_at_the_saddle": "C–H 1.66 Å", "log10_prefactor": 13.9}, {"step": "2 CH* → C2H2*", "times": "4", "rev-vdW-DF2": [0.04, 1.18, 0.7, 2.9, 4.4], "r²SCAN+rVV10": [0.25, 1.38, -1.4, 1.1, 2.9], "optB88-vdW": [0.15, 1.29, -0.4, 2.0, 3.6], "RPBE": [-0.13, 1.12, 1.4, 3.4, 4.9], "bonds_at_the_saddle": "C–C 2.20 Å", "log10_prefactor": 13.3}, {"step": "C2H2* → C2H2(g)", "times": "4", "rev-vdW-DF2": [2.89, 2.89, -12.8, -7.6, -3.9], "r²SCAN+rVV10": [3.11, 3.11, -15.1, -9.5, -5.5], "optB88-vdW": [2.84, 2.84, -12.3, -7.2, -3.6], "RPBE": [2.25, 2.25, -6.0, -1.9, 0.9], "log10_prefactor": 17.8}, {"step": "2 H* → H2*", "times": "8", "rev-vdW-DF2": [0.09, 0.53, 7.7, 8.7, 9.4], "r²SCAN+rVV10": [0.08, 0.51, 8.0, 8.9, 9.5], "optB88-vdW": [0.07, 0.58, 7.2, 8.2, 9.0], "RPBE": [0.02, 0.5, 8.0, 8.9, 9.6], "bonds_at_the_saddle": "H–H 1.12 Å", "log10_prefactor": 13.3}, {"step": "H2* → H2(g)", "times": "8", "rev-vdW-DF2": [0.39, 0.39, 10.4, 10.9, 11.3], "r²SCAN+rVV10": [0.43, 0.43, 9.9, 10.5, 11.0], "optB88-vdW": [0.38, 0.38, 10.4, 11.0, 11.3], "RPBE": [0.17, 0.17, 12.7, 12.8, 12.9], "log10_prefactor": 14.3}, {"step": "Ti* → Ti(s)", "reaction_energy_eV": {"rev-vdW-DF2": -0.28, "r²SCAN+rVV10": -0.21, "optB88-vdW": -0.27, "RPBE": -0.27}}, {"step": "1/2 Ti(s) + Si* → 1/2 TiSi2(s)", "times": "2", "reaction_energy_eV": {"rev-vdW-DF2": -0.21, "r²SCAN+rVV10": -0.22, "optB88-vdW": -0.13, "RPBE": -0.18}}, {"step": "5/6 TiSi2(s) → 1/6 Ti5Si4(s) + Si*", "times": "6/5", "reaction_energy_eV": {"rev-vdW-DF2": -0.44, "r²SCAN+rVV10": -0.5, "optB88-vdW": -0.53, "RPBE": -0.46}}]}, {"dose": "SiCl4", "sum": "1/5 Ti5Si4(s) + TiCl2* + SiCl4(g) + 1/5 Si* → TiSi(s) + TiCl4(g) + SiCl2*", "steps": [{"step": "SiCl4(g) → SiCl4*", "rev-vdW-DF2": [-0.8, 0.0, 4.8, 4.8, 4.7], "r²SCAN+rVV10": [-0.83, 0.0, 4.8, 4.8, 4.7], "optB88-vdW": [-0.89, 0.0, 4.8, 4.8, 4.7], "RPBE": [0.18, 0.18, -0.6, 0.0, 0.4]}, {"step": "SiCl4* → SiCl3* + Cl*", "rev-vdW-DF2": [-2.53, 0.11, 12.2, 12.4, 12.5], "r²SCAN+rVV10": [-2.41, 0.28, 10.4, 10.9, 11.2], "optB88-vdW": [-2.5, 0.1, 12.3, 12.5, 12.6], "RPBE": [-2.22, 0.2, 11.2, 11.6, 11.8], "bonds_at_the_saddle": "Si–Cl 2.24 Å", "log10_prefactor": 13.3}, {"step": "SiCl3* → SiCl2* + Cl*", "rev-vdW-DF2": [-1.16, 0.05, 12.2, 12.3, 12.4], "r²SCAN+rVV10": [-1.36, 0.1, 11.7, 11.9, 12.1], "optB88-vdW": [-1.16, 0.04, 12.3, 12.4, 12.5], "RPBE": [-1.16, 0.07, 12.0, 12.2, 12.3], "bonds_at_the_saddle": "Si–Cl 2.76 Å", "log10_prefactor": 12.8}, {"step": "TiCl2* + Cl* → TiCl3*", "rev-vdW-DF2": [0.17, 0.89, 2.9, 4.5, 5.7], "r²SCAN+rVV10": [0.11, 0.93, 2.4, 4.1, 5.4], "optB88-vdW": [0.17, 0.94, 2.3, 4.0, 5.3], "RPBE": [0.16, 1.04, 1.3, 3.2, 4.6], "bonds_at_the_saddle": "Ti–Cl 3.29 Å", "log10_prefactor": 12.3}, {"step": "TiCl3* + Cl* → TiCl4*, with no saddle by assumption", "values": "as above"}, {"step": "TiCl4* → TiCl4(g)", "values": "as above"}, {"step": "Ti5Si4(s) + Si* → 5 TiSi(s)", "times": "1/5", "reaction_energy_eV": {"rev-vdW-DF2": 0.07, "r²SCAN+rVV10": 0.0, "optB88-vdW": 0.13, "RPBE": 0.09}}]}, {"dose": "H2", "sum": "SiCl2* → 2 Cl* + Si*", "steps": [{"step": "SiCl2* → SiCl* + Cl*", "rev-vdW-DF2": [-0.21, 0.01, 12.2, 12.3, 12.3], "r²SCAN+rVV10": [-0.21, 0.02, 12.1, 12.2, 12.2], "optB88-vdW": [-0.27, 0.01, 12.3, 12.3, 12.4], "RPBE": [-0.42, 0.01, 12.3, 12.3, 12.3], "bonds_at_the_saddle": "Si–Cl 2.56 Å", "log10_prefactor": 12.4}, {"step": "SiCl* → Cl* + Si*", "rev-vdW-DF2": [-1.02, 0.01, 12.1, 12.1, 12.1], "r²SCAN+rVV10": [-0.97, 0.02, 12.0, 12.0, 12.0], "optB88-vdW": [-1.07, 0.01, 12.1, 12.1, 12.1], "RPBE": [-0.91, 0.02, 12.0, 12.0, 12.1], "bonds_at_the_saddle": "Si–Cl 2.11 Å", "log10_prefactor": 12.2}]}]}, "competing_reactions": {"fastest_steps_of_each_reactant_and_ligand": {"Ti(CH3)Cl3*": [{"step": "Ti(CH3)Cl3* → TiCl3* + CH3*", "values": "as above"}, {"step": "Ti(CH3)Cl3* → Ti(CH3)Cl2* + Cl*, with no saddle by assumption", "note": "Many starts of Ti(CH3)Cl3* fell apart as they relaxed on the learned potential PET-MAD, so the simulation lets it split and rejoin with no saddle, beside any path that has one. DFT didn't test that.", "reaction_energy_eV": {"rev-vdW-DF2": -0.88, "r²SCAN+rVV10": -1.0, "optB88-vdW": -0.95, "RPBE": -1.19}}, {"step": "Ti(CH3)Cl3* → Ti(CH3)Cl2* + Cl*", "rev-vdW-DF2": [-0.88, 0.18, 11.1, 11.4, 11.6], "r²SCAN+rVV10": [-1.0, 0.13, 11.6, 11.8, 12.0], "optB88-vdW": [-0.95, 0.17, 11.1, 11.4, 11.6], "RPBE": [-1.19, 0.13, 11.6, 11.8, 11.9], "bonds_at_the_saddle": "Ti–Cl 3.69 Å", "log10_prefactor": 12.9}, {"step": "Ti(CH3)Cl3* → Ti(CH3)Cl3(g)", "rev-vdW-DF2": [3.15, 3.15, -14.0, -8.4, -4.4], "r²SCAN+rVV10": [3.23, 3.23, -15.0, -9.1, -5.1], "optB88-vdW": [3.13, 3.13, -13.9, -8.3, -4.3], "RPBE": [1.48, 1.48, 3.7, 6.2, 8.0], "log10_prefactor": 19.3}], "SiCl4*": [{"step": "SiCl4* → SiCl3* + Cl*", "values": "as above"}, {"step": "SiCl4* → SiCl4(g)", "rev-vdW-DF2": [0.8, 0.8, 7.9, 9.2, 10.1], "r²SCAN+rVV10": [0.83, 0.83, 7.6, 9.0, 9.9], "optB88-vdW": [0.89, 0.89, 6.9, 8.4, 9.4], "RPBE": [-0.18, 0.0, 13.0, 13.1, 13.1], "log10_prefactor": 16.2}], "H2*": [{"step": "H2* → H2(g)", "values": "as above"}, {"step": "H2* → 2 H*", "rev-vdW-DF2": [-0.09, 0.43, 8.0, 8.7, 9.1], "r²SCAN+rVV10": [-0.08, 0.42, 8.2, 8.8, 9.2], "optB88-vdW": [-0.07, 0.51, 7.2, 8.0, 8.5], "RPBE": [-0.02, 0.48, 7.6, 8.3, 8.8], "bonds_at_the_saddle": "H–H 1.12 Å", "log10_prefactor": 12.5}, {"step": "H2* + Cl* → Cl* + 2 H*", "note": "No minimum was found for HCl*, whose pieces stand for it.", "rev-vdW-DF2": [-0.09, 1.54, -4.0, -1.3, 0.6], "r²SCAN+rVV10": [-0.08, 1.61, -4.7, -1.9, 0.0], "optB88-vdW": [-0.07, 1.62, -4.9, -2.0, -0.1], "RPBE": [-0.02, 1.58, -4.4, -1.7, 0.3], "bonds_at_the_saddle": "H–H 1.48 Å, H–Cl 1.40 Å", "log10_prefactor": 12.2}], "CH3*": [{"step": "CH3* → CH2* + H*", "values": "as above"}, {"step": "CH3* → CH3(g)", "rev-vdW-DF2": [2.33, 2.33, -7.0, -2.9, -0.1], "r²SCAN+rVV10": [2.25, 2.25, -6.2, -2.2, 0.5], "optB88-vdW": [2.3, 2.3, -6.7, -2.7, 0.2], "RPBE": [1.8, 1.8, -1.4, 1.7, 3.9], "log10_prefactor": 17.5}]}, "the_precursor_alone": {"about": "One dose and purge of the precursor on the clean face at 400 °C, in rev-vdW-DF2's simulation.", "gases_given_off_less_taken_up_per_nm2": {"Ti(CH3)Cl3(g)": -110, "H2(g)": 89, "TiCl3(g)": 73, "C2H2(g)": 33, "TiCl4(g)": 27, "CH3(g)": 22, "CH4(g)": 3.4}, "left_on_each_nm2": {"C2*": 8.1, "Si*": 0.14}, "doubt": "For its gases to leave at 400 °C, the model's crowding has to weaken their binding: TiCl3's by at least 1.8 eV. On a real face they may stay, or react in another way.", "one_of_its_routes": "Ti(CH3)Cl3(g) → TiCl3(g) + CH3(g)", "steps": [{"step": "Ti(CH3)Cl3(g) → Ti(CH3)Cl3*", "values": "as above"}, {"step": "Ti(CH3)Cl3* → TiCl3* + CH3*", "values": "as above"}, {"step": "TiCl3* → TiCl3(g)", "rev-vdW-DF2": [4.41, 4.41, -28.2, -20.2, -14.6], "r²SCAN+rVV10": [4.48, 4.48, -29.0, -20.9, -15.2], "optB88-vdW": [4.41, 4.41, -28.2, -20.2, -14.7], "RPBE": [3.15, 3.15, -14.9, -9.2, -5.3], "log10_prefactor": 18.5}, {"step": "CH3* → CH3(g)", "values": "as above"}]}, "by_thermodynamics": {"about": "Each reactant's most favourable overall reaction by itself or with the film, whatever its rate, among the calculated solids and this network's gases, by rev-vdW-DF2's free energy at 300 °C.", "Ti(CH3)Cl3": {"reaction": "1/4 TiSi2(s) + Ti(CH3)Cl3(g) → 1/2 SiC(s) + 1/2 TiC(s) + 3/4 TiCl4(g) + 3/2 H2(g)", "electronic energy, and free energy at 200, 300 and 400 °C with each gas at 1 bar, in eV": {"rev-vdW-DF2": [-0.47, -1.2, -1.3, -1.4], "r²SCAN+rVV10": [-0.39, -1.12, -1.22, -1.32], "optB88-vdW": [-0.52, -1.25, -1.35, -1.45], "RPBE": [0.02, -0.71, -0.81, -0.91]}, "agreement": "The functionals agree on the sign at 300 °C, where they differ by up to 0.54 eV, or 46% of its mean size."}, "SiCl4": {"reaction": "TiSi2(s) + SiCl4(g) → 3 Si(s) + TiCl4(g)", "electronic energy, and free energy at 200, 300 and 400 °C with each gas at 1 bar, in eV": {"rev-vdW-DF2": [-0.27, -0.35, -0.36, -0.38], "r²SCAN+rVV10": [-0.23, -0.3, -0.32, -0.34], "optB88-vdW": [-0.7, -0.78, -0.79, -0.81], "RPBE": [-0.36, -0.43, -0.45, -0.47]}, "agreement": "The functionals agree on the sign at 300 °C, where they differ by up to 0.47 eV, or 98% of its mean size."}, "H2": "none"}, "decomposition_in_the_gas": {"method": "Single points in Gaussian bases in our DFT code, on PBE0-D3(BJ) structures, for the single steps that a search with the learned potential OrbMol-v2 found likeliest. Saddles have transition-state theory's rates, and bonds that break without one a ceiling, from rejoining at every collision. The rates are for 10 Pa of the vapour in 100 Pa of N2, and are forward ones alone, so less is lost where the products rejoin. Surfaces, chains and routes of several steps aren't counted, and can be far faster. Against 5 measured rates of silanes' and aluminium alkyls' eliminations at high pressure, the rates were off by a mean factor of 18.1 in ωB97M-V, 19.8 in PBE0-D3(BJ) and 86.0 in r²SCAN-D4. As free-energy barriers, in ωB97M-V, 8 differences between them of over 0.2 eV (0.68 on average) were 29% off, and 100% had the right sign. So ωB97M-V missed our pass mark (tenfold, with differences under 50% off and 85% right in sign). No transition metal's rate was checked, nor the slowing at low pressure. These rates aren't in the simulation.", "Ti(CH3)Cl3": {"fastest_at_400_°C": "Ti(CH3)Cl3 → TiCl3 + CH3", "log10 of a ceiling on the calculated channels' forward rate per second at 200, 300 and 400 °C": {"ωB97M-V": [-5.4, -1.9, 0.3], "PBE0-D3(BJ)": [-5.9, -2.3, 0.0], "r²SCAN-D4": [-7.2, -3.2, -0.7], "ωB97M(2)": [-7.0, -3.1, -0.6], "CCSD(T)": [-7.2, -3.2, -0.7]}}, "SiCl4": {"fastest_at_400_°C": "SiCl4 → SiCl3 + Cl", "log10 of a ceiling on the calculated channels' forward rate per second at 200, 300 and 400 °C": {"ωB97M-V": [-33.7, -25.2, -19.3], "PBE0-D3(BJ)": [-31.8, -23.6, -18.0], "r²SCAN-D4": [-31.6, -23.5, -17.9], "ωB97M(2)": [-33.3, -24.9, -19.1], "CCSD(T)": [-32.7, -24.4, -18.6]}}, "H2": {"fastest_at_400_°C": "H2 → 2 H", "log10 of a ceiling on the calculated channels' forward rate per second at 200, 300 and 400 °C": {"ωB97M-V": [-39.8, -31.6, -25.8], "PBE0-D3(BJ)": [-38.0, -30.1, -24.5], "r²SCAN-D4": [-39.4, -31.3, -25.6], "ωB97M(2)": [-39.8, -31.6, -25.8], "CCSD(T)": [-40.2, -31.9, -26.1]}}}}, "simulated_growth": {"about": "Simulated every 25 °C. Growth is the metal's atoms a nm² in the last cycle, and counts from 0.15. It's unlimited, as in chemical vapour deposition, if it's over 30 or if a dose of the precursor by itself still deposits over a quarter as much after 200 to 1,900 s of it, on the shared steps, which lack any traps or routes that this cycle's add. That deposit may then still be changing, by tenfold or more. What one reactant deposits otherwise is named at about that share, and etching is a net loss of the metal. Such rates assume an endless supply of gas. Self-limited growth needn't be saturated, since the cycle may clear the residues that stop a reactant by itself. A window is where growth is self-limited, the metal's share of the deposit is within 9 at.% of the film's, the precursor doesn't go on depositing with its residues, and no foreign solid is named. One is named only if it's favoured at the end of every dose (in unlimited growth, of the precursor's), among the elements and the incomplete set of compounds, nearly all binary, that were calculated. The face also has to hold over one atom a nm² of each of its foreign elements, even if only in whole ligands, so a solid may be favoured within a window too. Of several, the one that gains most for each of its atoms is named, though another may be more stable. Where the cycles swing, and no solid passes that test in all of them, one that passes it in over half of them is named. Wherever growth passed those tests as self-limited, up to five cycles were also run with the precursor's dose 100 times as long, and likewise with that of any co-reactant with Al or Zn. The precursor's part of a deposit is its metal, and that co-reactant's is all the rest. Unless that part was then under 4.5 atoms a nm², or under 7.5 times the usual growth, whole runs followed with the dose 10 and 100 times as long, and one that swings gives its mean. A rise from one length to the next is steep if each usual dose's length adds over 0.15 atoms a nm², and over a quarter of the usual growth. Growth doesn't count as self-limited where that part passes 45 atoms a nm² (80 for the precursor on a metal, with a co-reactant of Si or B, or with one of Al or Zn where the precursor alone deposits under 0.15) with or after a steep rise, even if it then levels off. Where the hundredfold dose gave under 45, but over 13.5 and over 22.5 times the usual growth, a dose 1,000 times as long was run too, which counts only if its own rise is steep. All those runs start from the clean face, which a longer dose can poison sooner, so a rise can be missed. The amounts are given up to 400 °C, and not for the further runs. All four functionals put every checked deposition from a halide, a carbonyl or RuO4 too far uphill, by about half of its enthalpy's mean size, so a lack of growth, or etching, may be false even where they agree.", "doubt": "Any metal from the precursor by itself grows at this compound face's rates, though it would soon cover the face, so such growth may be false. The precursor's carbon has no sink in the model's main runs, so any that stays shuts the face, and limits the growth by assumption. A lack of deposition by the precursor alone, or a window's upper end, is therefore no sign that it's stable. In the other limit, if its carbon can also become graphite with no barrier, which may be too easy, the precursor alone first goes on depositing at 275 °C in rev-vdW-DF2. Only bare C atoms and chains become graphite, so any other fragments can jam the face, and delay that by over 100 K. TiCl3 leaves as fast as its vapour pressure in the model allows at 175 to 225 °C in rev-vdW-DF2; 200 to 250 °C in r²SCAN+rVV10; 225 to 275 °C in optB88-vdW. That rate is an upper bound, and the pressure can be several powers of ten off, so any etching, onset or end of growth there is unsure. Growth counts as self-limited at 375 to 450 °C in optB88-vdW, but may not be saturated, since at up to 100 K less the deposit rises steeply with a longer dose. At 250 and 375 °C in r²SCAN+rVV10 the cycles don't settle, but swing, and their mean is given. Such swings need the model's uniform layer, and may not be real. Whether the film grows up to 400 °C in rev-vdW-DF2 is reversed if a metal atom can join or leave the film with one halogen, as at a kink. In rev-vdW-DF2 at 250 and 350 to 400 °C a dose converts or removes nearly all of the main solid in the one layer within reach, so with a deeper reach it might go on.", "rev-vdW-DF2": {"outcomes": {"50 to 100 °C": "no growth of TiSi2, with solid C favoured", "125 to 225 °C": "no growth of TiSi2, with solid TiC favoured", "250 °C": "no growth of TiSi2; a dose converts or removes nearly all of the main solid within reach, so the amounts may depend on that assumed depth", "275 to 325 °C": "self-limited growth, off the film's composition", "350 to 450 °C": "self-limited growth, off the film's composition; a dose converts or removes nearly all of the main solid within reach, so the amounts may depend on that assumed depth", "475 °C": "self-limited growth, off the film's composition, with solid TiC favoured; a dose converts or removes nearly all of the main solid within reach, so the amounts may depend on that assumed depth", "500 to 575 °C": "self-limited growth, off the film's composition, with solid TiC favoured", "600 °C": "etching, with solid TiC favoured", "625 °C": "etching, with solid TiC favoured; a dose converts or removes nearly all of the main solid within reach, so the amounts may depend on that assumed depth", "650 °C": "etching, with solid C favoured; a dose converts or removes nearly all of the main solid within reach, so the amounts may depend on that assumed depth"}, "°C": [100, 150, 200, 250, 300, 350, 400], "Ti in a cycle": [0, 0, 0, 0.055, 0.55, 2.6, 5.2], "Si in a cycle": [-0.0055, -0.0052, 0, 0.078, 0.72, 2.9, 5.3], "Ti from the precursor alone, with no sink for its carbon": [0, 0, 0, 0.0094, 0, 0, 0], "Ti from the precursor alone, if its residues can form solids, and its carbon graphite, with no barrier": [0, 0, 0, 0.14, 0.65, 4.5, 32], "still_changing_in_the_last_cycle": "175 °C", "where_the_film_loses_almost_only_Si,_which_can't_last": "100 to 150 °C", "where_the_layer_swings_from_cycle_to_cycle_so_that_the_last_ones'_mean_is_given": "225 °C", "C left in broken ligands by its first dose": [3.0, 3.4, 6.6, 6.9, 7.1, 8.1, 16], "at_250_°C_where_the_cycles_give_no_growth": {"left_on_each_nm2": {"Si*": 3.8, "TiCl2*": 3.1, "TiCl3*": 0.25}, "most_limiting_step": "TiCl3* → TiCl3(g), in the dose and purge of Ti(CH3)Cl3. Its barrier on the bare face is 4.41 eV. Made ten times faster both ways, it raises the growth a few cycles later from 0.055 to 0.39, the most of 29 tried that pile up no residue. Over the last 20 of 200 more cycles the mean growth is 0.39 with that haste, and 0.055 without."}}, "r²SCAN+rVV10": {"outcomes": {"50 to 100 °C": "no growth of TiSi2, with solid C favoured", "125 to 150 °C": "no growth of TiSi2, with solid SiC favoured", "175 °C": "no growth of TiSi2, with solid C favoured", "200 to 225 °C": "no growth of TiSi2, with solid SiC favoured", "250 °C": "no growth of TiSi2", "275 to 525 °C": "self-limited growth, off the film's composition; a dose converts or removes nearly all of the main solid within reach, so the amounts may depend on that assumed depth", "550 to 625 °C": "self-limited growth, off the film's composition", "650 °C": "self-limited growth, off the film's composition; a dose converts or removes nearly all of the main solid within reach, so the amounts may depend on that assumed depth"}, "°C": [100, 150, 200, 250, 300, 350, 400], "Ti in a cycle": [0, 0, 0, 0.035, 0.53, 1.1, 2.6], "Si in a cycle": [0, 0, -0.0097, -0.0066, 0.56, 1.1, 2.7], "Ti from the precursor alone, with no sink for its carbon": [0, 0, 0, 0.023, 0, 0, 0], "Ti from the precursor alone, if its residues can form solids, and its carbon graphite, with no barrier": [0, 0, 0, 0.007, 0.57, 1.9, 11], "still_changing_in_the_last_cycle": "175 °C", "where_the_film_loses_almost_only_Si,_which_can't_last": "200 °C", "where_the_layer_swings_from_cycle_to_cycle_so_that_the_last_ones'_mean_is_given": "225 to 250 and 375 °C", "C left in broken ligands by its first dose": [3.0, 3.0, 3.8, 7.5, 9.2, 12, 16], "at_250_°C_where_the_cycles_give_no_growth": {"left_on_each_nm2": {"Si*": 3.4, "TiCl2*": 3.2, "SiCH3*": 3.2, "TiCl3*": 0.11}}}, "optB88-vdW": {"outcomes": {"50 to 100 °C": "no growth of TiSi2, with solid C favoured", "125 °C": "no growth of TiSi2, with solid TiC favoured", "150 to 200 °C": "no growth of TiSi2, with solid C favoured", "225 °C": "no growth of TiSi2, with solid SiC favoured", "250 °C": "no growth of TiSi2", "275 °C": "self-limited growth, off the film's composition", "300 to 325 °C": "self-limited growth, off the film's composition; the precursor by itself deposits more if its residues can form TiC", "350 °C": "growth, off the film's composition; a dose converts or removes nearly all of the main solid within reach, so the amounts may depend on that assumed depth; the deposit rises steeply with a longer dose of Ti(CH3)Cl3, to several layers; the precursor by itself deposits more if its residues can form TiC", "375 to 450 °C": "self-limited growth, off the film's composition; a dose converts or removes nearly all of the main solid within reach, so the amounts may depend on that assumed depth; the precursor by itself deposits more if its residues can form TiC", "475 to 550 °C": "self-limited growth, off the film's composition, with solid TiC favoured; a dose converts or removes nearly all of the main solid within reach, so the amounts may depend on that assumed depth; the precursor by itself deposits more if its residues can form TiC", "575 °C": "etching, with solid TiC favoured", "600 °C": "etching, with solid TiC favoured; a dose converts or removes nearly all of the main solid within reach, so the amounts may depend on that assumed depth", "625 to 650 °C": "etching, with solid C favoured; a dose converts or removes nearly all of the main solid within reach, so the amounts may depend on that assumed depth"}, "°C": [100, 150, 200, 250, 300, 350, 400], "Ti in a cycle": [0, 0, 0, 0.028, 0.84, 3.3, 12], "Si in a cycle": [0, -0.0058, 0, 0.031, 0.86, 3.4, 12], "Ti from the precursor alone, with no sink for its carbon": [0, 0, 0, 0.016, 0.027, 0.35, 0], "the same if its residues can form solids": [0, 0, 0, 0.026, 0.53, 4.7, 31], "Ti from the precursor alone, if its residues can form solids, and its carbon graphite, with no barrier": [0, 0, 0, 0.027, 0.92, 5.0, 35], "atoms a nm² in a cycle with longer doses of Ti(CH3)Cl3": {"275 °C": {"times as long": [1, 10, 100], "Ti": [0.35, 1.2, 5.5], "Si": [0.35, 1.2, 5.2]}, "300 °C": {"times as long": [1, 10, 100], "Ti": [0.84, 3.2, 14], "Si": [0.86, 3.2, 14]}, "325 °C": {"times as long": [1, 10, 100], "Ti": [1.5, 7.5, 29], "Si": [1.5, 7.6, 28]}, "350 °C": {"times as long": [1, 10, 100], "Ti": [3.3, 15, 48], "Si": [3.4, 16, 46]}}, "still_changing_in_the_last_cycle": "150 to 200 °C", "where_the_layer_swings_from_cycle_to_cycle_so_that_the_last_ones'_mean_is_given": "225 °C", "C left in broken ligands by its first dose": [3.0, 3.1, 5.8, 6.5, 6.5, 4.0, 8.1], "at_250_°C_where_the_cycles_give_no_growth": {"left_on_each_nm2": {"Si*": 9.7, "TiCl2*": 3.1, "SiCH3*": 0.61, "TiCl3*": 0.24}}}, "RPBE": {"outcomes": {"50 to 175 °C": "no growth of TiSi2, with solid C favoured", "200 °C": "no growth of TiSi2, with solid TiC favoured", "225 °C": "no growth of TiSi2, with solid C favoured", "250 to 300 °C": "no growth of TiSi2", "325 to 450 °C": "no growth of TiSi2; the precursor by itself deposits more if its residues can form TiC", "475 to 525 °C": "self-limited growth, off the film's composition; the precursor by itself deposits more if its residues can form TiC", "550 to 575 °C": "no growth of TiSi2; the precursor by itself deposits more if its residues can form TiC", "600 to 650 °C": "self-limited growth, off the film's composition; the precursor by itself deposits more if its residues can form TiC"}, "°C": [100, 150, 200, 250, 300, 350, 400], "Ti in a cycle": [0, 0, 0, 0.013, 0, 0.0087, 0.044], "Si in a cycle": [0, 0, 0, 0.01, 0, 0.0052, 0.027], "Ti from the precursor alone, with no sink for its carbon": [0, 0, 0.0055, 0, 0, 0, 0], "the same if its residues can form solids": [0, 0, 0.0055, 0.029, 0.1, 1.1, 8.7], "Ti from the precursor alone, if its residues can form solids, and its carbon graphite, with no barrier": [0, 0, 0.0051, 0.023, 0.11, 1.1, 7.7], "still_changing_in_the_last_cycle": "250 and 300 °C", "where_the_film_loses_almost_only_Si,_which_can't_last": "50 °C", "earlier_cycles_that_did_grow_where_the_last_doesn't,_if_ten_or_more": {"275 °C": 16, "300 °C": 12, "325 °C": 21}, "C left in broken ligands by its first dose": [3.7, 4.4, 5.8, 5.1, 3.7, 2.2, 5.4], "at_400_°C_where_the_cycles_give_no_growth": {"left_on_each_nm2": {"TiCl2*": 2.5, "Ti*": 0.13}, "most_limiting_step": "SiCl4* → SiCl3* + Cl*, in the dose and purge of SiCl4. Its barrier on the bare face is 0.20 eV. Made ten times faster both ways, it raises the growth a few cycles later from 0.044 to 0.51, the most of 32 tried that pile up no residue. Over the last 20 of 200 more cycles the mean growth is 0.51 with that haste, and 0.044 without."}}, "rev-vdW-DF2, if every adsorbate crowds every other": {"50 to 75 °C": "no growth of TiSi2, with solid TiC favoured", "100 to 175 °C": "no growth of TiSi2, with solid C favoured", "200 °C": "self-limited growth, off the film's composition, with solid TiC favoured", "225 °C": "self-limited growth, off the film's composition", "250 °C": "unlimited growth, off the film's composition, with solid C favoured", "275 °C": "self-limited growth, off the film's composition", "300 °C": "unlimited growth, off the film's composition, with solid TiC favoured; the precursor by itself deposits more if its residues can form TiC", "325 to 350 °C": "unlimited growth, off the film's composition, with solid TiC favoured", "375 to 425 °C": "unlimited growth, off the film's composition, with solid TiH2 favoured", "450 to 650 °C": "unlimited growth, off the film's composition"}, "rev-vdW-DF2, if a metal atom can join or leave the film with one halogen, as at a kink": {"50 to 100 °C": "no growth of TiSi2, with solid C favoured", "125 to 200 °C": "no growth of TiSi2, with solid TiC favoured", "225 to 275 °C": "self-limited growth, off the film's composition", "325 to 375 °C": "self-limited growth; a dose converts or removes nearly all of the main solid within reach, so the amounts may depend on that assumed depth", "400 to 450 °C": "self-limited growth, off the film's composition; a dose converts or removes nearly all of the main solid within reach, so the amounts may depend on that assumed depth", "475 to 575 °C": "self-limited growth, off the film's composition, with solid TiC favoured; a dose converts or removes nearly all of the main solid within reach, so the amounts may depend on that assumed depth", "600 °C": "etching, with solid TiC favoured", "625 °C": "etching, with solid TiC favoured; a dose converts or removes nearly all of the main solid within reach, so the amounts may depend on that assumed depth", "650 °C": "etching, with solid C favoured; a dose converts or removes nearly all of the main solid within reach, so the amounts may depend on that assumed depth"}}, "one_simulated_cycle": {"about": "Cycle 8 of rev-vdW-DF2's simulation at 350 °C, on each nm². Only the largest amounts are given.", "doses": [{"dose": "Ti(CH3)Cl3", "gases_given_off_less_taken_up": {"Ti(CH3)Cl3(g)": -34, "H2(g)": 33, "TiCl3(g)": 18, "TiCl4(g)": 13, "C2H2(g)": 11, "CH3(g)": 3.5, "CH4(g)": 1.2}, "left_after_its_purge": {"C2*": 4.0, "Si*": 2.7, "TiCl2*": 1.4, "TiCl3*": 0.33, "SiCH3*": 0.08}, "change_in_solids": {"TiSi(s)": -3.5, "Ti5Si4(s)": 1.6, "TiSi2(s)": -0.89}}, {"dose": "SiCl4", "gases_given_off_less_taken_up": {"SiCl4(g)": -2.9, "TiCl4(g)": 0.93, "H2(g)": 0.11, "HCl(g)": 0.011}, "left_after_its_purge": {"C2*": 4.0, "SiCl2*": 3.9, "TiCl3*": 1.2, "Si*": 0.4, "Cl*": 0.091}, "change_in_solids": {"TiSi(s)": 7.4, "Ti5Si4(s)": -1.6, "TiSi2(s)": 0.12}}, {"dose": "H2", "gases_given_off_less_taken_up": {"H2(g)": -17, "CH4(g)": 6.4, "HCl(g)": 5.6, "C2H4(g)": 0.85, "C2H2(g)": 0.013}, "left_after_its_purge": {"Si*": 4.0, "Cl*": 1.1, "TiCl3*": 0.98, "TiCl2*": 0.95}, "change_in_solids": {"TiSi(s)": -1.7, "TiSi2(s)": 1.1, "Ti5Si4(s)": -0.024}}]}, "simulated_window_up_to_400_°C": {"rev-vdW-DF2": "none", "r²SCAN+rVV10": "none", "optB88-vdW": "none", "RPBE": "none", "agreement": "No functional has one.", "rev-vdW-DF2, if every adsorbate crowds every other": "none", "rev-vdW-DF2, if the steps whose tops weren't found have no barrier": "none", "rev-vdW-DF2, if a metal atom can join or leave the film with one halogen, as at a kink": "300 to 375 °C", "self-limited growth, without the window's other conditions": {"rev-vdW-DF2": "275 to 400 °C", "r²SCAN+rVV10": "275 to 400 °C", "optB88-vdW": "275 to 325 and 375 to 400 °C", "RPBE": "none"}}}